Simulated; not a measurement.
{"formula": "InAlSb2", "space_group": "I-42d", "property": "point defect", "of": {"defect": "Sb on In's site"}, "method": {"name": "DD-RSH-CAM supercell at one k-point, with the atoms held where r²SCAN+rVV10 left them after a search in PBEsol, and corrected for its size", "program": "Our DFT code for the hybrid's energies, with VASP 6.6.1 for the search and the defect's orbitals, our DFT code for the band gap and the permittivities, and pydefect 0.10.1 for the correction", "known_error": "This sort of defect wasn't checked systematically, but donors' levels deeper than 0.1 eV were 0.4 eV from measured ones on average, and anion vacancies' 0.2 eV. Those checks against measurement, and any on this hybrid's levels in the notes, took its energies from VASP, and weren't repeated with our DFT code's, which are used here."}, "notes": ["Charges from +2 to 0 were calculated, in a supercell of 48 atoms whose images lie 11.8 Å apart. There, at one mean-value k-point, away from Γ, VASP relaxed seven defect structures with PBEsol, and then, with r²SCAN+rVV10, the best at each charge that the defect held. A relaxation stops, often at its first step in the second functional, once it is predicted to gain under 4 meV more in the first or 8 meV in the second, and that gain is counted. One that runs out of steps may have up to 50 meV left. The size correction (after Kumagai and Oba) uses a static permittivity of 13.6 to 13.8 by axis.", "Only the nearest neighbours are listed, so longer bonds may be left out.", "The remaining notes are on the crystal's structure and ground state.", "Without spin–orbit coupling, a narrow gap in r²SCAN+rVV10 of a compound of Sb, Te, Hg or Tl can be too wide as well as too narrow.", "With spin–orbit coupling a gap in r²SCAN+rVV10 is usually too narrow, so it needn't be nearer the real one than the gap without."], "caution": "Some of these results are doubtful; see the notes after them.", "values": {"host_band_gap_eV": 1.42, "stable_charges": [2, 1, 0], "further_charges_may_be_stable": true, "transition_levels": [{"charges": "+2/+1", "above_valence_band_eV": 0.37, "below_conduction_band_eV": 1.05}, {"charges": "+1/0", "above_valence_band_eV": 0.73, "below_conduction_band_eV": 0.69}]}, "structure": {"cell": {"a": 6.335, "c": 12.634}, "sites": [["In", "4a", 0, 0, 0], ["Al", "4b", 0, 0, 0.5], ["Sb", "8d", 0.271, 0.25, 0.125]], "relaxed_in": "r²SCAN+rVV10", "starting_structure": "a calculated one from the Alexandria database"}, "ground_state": {"method": "r²SCAN+rVV10", "program": "our DFT code", "energy_above_hull_meV_per_atom": 0, "magnetic_order": "none"}, "notes_on_the_results": {"notes": ["VASP then ran DD-RSH-CAM on three of the defect's structures and on the perfect cell, with the atoms held. Those are the states that were stable in r²SCAN or might become so, and the hybrid hasn't tested any other charge. The valence-band top is the perfect cell's highest level, moved by r²SCAN's step from its k-point to the true top, and the gap of 1.4 eV is DD-RSH-CAM's by our DFT code. These values leave out spin–orbit coupling, which narrows the ground state's gap by 0.20 eV. DD-RSH-CAM's share of exact exchange falls from 100% at short range to 8% at long range, which is the inverse of the crystal's electronic permittivity, and is half way between at 0.4 Å. Our DFT code then ran each of VASP's DD-RSH-CAM supercells again, with its own PAW files, starting from VASP's spins, and sought no other spin. The hybrid's energies and forces, the potentials for its size corrections and the perfect cell's levels are all our DFT code's. VASP's runs give only the shapes and heights of the defect's orbitals, which decide whether a state counts, and the atoms' shares of the spin.", "As the Fermi level rises through the gap, the defect's charge goes from +2 to +1, then 0. (+2/+1) lies 0.37 eV above the valence-band top and 1.05 eV below the conduction-band bottom. (+1/0) lies 0.73 eV above the valence-band top and 0.69 eV below the conduction-band bottom. No negative state was found to be stable in the gap.", "Counting from the valence-band top, the study from r²SCAN+rVV10's energies, in HSE06's gap of 1.3 eV, has (+2/+1) at 0.25 eV; (+1/0) at 0.66 eV. That puts (+2/+1) 1.08 eV and (+1/0) 0.67 eV below HSE06's conduction-band bottom.", "At a charge of +2, it has 4 Sb at 2.86 Å, where In had 4 Sb at 2.82 Å. At a charge of +1, with one unpaired electron and 82% of the atoms' spin on five Sb, it has 4 Sb at 2.92 Å, where In had 4 Sb at 2.82 Å. At a charge of 0, it has 4 Sb at 2.95 Å, where In had 4 Sb at 2.82 Å.", "No run was made at a negative charge, since the search stops where PBEsol shows no level of the defect's own for more electrons, so such a state isn't ruled out."]}, "run_times": {"this_property": ["Our DFT code, r²SCAN DFPT permittivity and Born charges with their ground state (8 atoms, 5×5×5 k-mesh, further k-points of its own for the field's response): 32 s on 16 vCPUs (AMD EPYC).", "Our DFT code, RPA@r²SCAN dielectric matrix at one q-point with its ground state (8 atoms, 4 k-points, 1,058 empty bands, 150 eV screening cutoff): 20 s on 16 vCPUs (AMD EPYC).", "Our DFT code, DD-RSH-CAM single point (8 atoms, 75 k-points): 44 s on 16 vCPUs (AMD EPYC).", "Our DFT code, DD-RSH-CAM's screened stand-in single point with band energies (8 atoms, 75 k-points, bands at 2 k-points): 54 s on 16 vCPUs (AMD EPYC).", "Our DFT code, r²SCAN single point, 2 runs (8 atoms): 6 s (36 k-points) and 11 s (147 k-points) on 4 vCPUs (AMD EPYC).", "Our DFT code, r²SCAN single point with band energies, 3 runs (8 atoms): from 6 s (36 k-points, bands at 7 k-points) to 11 s (36 k-points, bands at 39 k-points) on 4 vCPUs (AMD EPYC), summing to 26 s.", "Our DFT code, HSE06 single point with band energies (8 atoms, 75 k-points, bands at 2 k-points): 57 s on 16 vCPUs (AMD EPYC).", "Our DFT code, r²SCAN DFPT Γ-point phonons, permittivity and Born charges with their ground state (8 atoms, 5×5×5 k-mesh, further k-points of its own for the field's response): 41 s on 16 vCPUs (AMD EPYC).", "pydefect, finite-size charge corrections, 9 runs: 2 to 3 s each on 4 vCPUs (AMD EPYC), summing to 21 s.", "Our DFT code, DD-RSH-CAM single point of a supercell, 4 runs (48 atoms, 1 k-point): from 3.0 min to 12 min (spin-polarised) on 4 vCPUs (Intel Xeon), summing to 23 min.", "Its runs, timed or not, include those on the perfect crystal, and the semilocal search for the defect's structures."]}}